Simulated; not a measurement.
{"what": "The passage of one Co atom through monolayer 1T-SnS₂ with one S vacancy in the upper face.", "series": ["Metals through monolayer 1T-SnS₂ with one S vacancy in the upper face (the metal changes)", "Co through openings in monolayer 1T-SnS₂ (the opening changes)", "Co through sheets with one chalcogen vacancy in the upper face (the sheet changes)"], "method": "Plane-wave PAW DFT in our DFT code, with a smooth cutoff about 510 eV, Gaussian smearing of 0.01 eV, a dipole correction and a search for lower electronic states at each minimum and top. Structures, and every value that names no other method, are from r²SCAN+rVV10 on Γ alone, at its own lattice constant. The values of HSE06+rVV10, rev-vdW-DF2, RPBE are single points at those structures, and not their own minima or saddles. HSE06's rVV10 has our DFT code's own fitted damping. RPBE has no dispersion. Each value under energies includes the change that r²SCAN+rVV10 gave on a Γ-centred 3×3 k-mesh. The periodic cell is neutral, with one guest, and the sheet free-standing, with no substrate, metal film or field. Energies are static, with no zero-point or thermal terms, and with collinear spin and no spin–orbit coupling.", "search": "The learned potential PET-MAD-S 1.6 proposed the structures: it dropped the atom on up to ten spots of each face (or of one, where they're alike) and put it at 16 random places in the sheet, all within 2.7 Å of the defect's middle, and relaxed 11 ways through, of which 2 had their minima relaxed in DFT. The minima and tops given here were then relaxed in r²SCAN+rVV10, with every atom free and the cell fixed, the tops by a climbing elastic band. The atom was also dropped into the widest channel, and straight over the potential's best landing, in r²SCAN+rVV10 itself. The path is the lowest over all those hops, which may be joined through copies by symmetry. Hops that looked far lower than the highest weren't climbed. No path was tried on which the atom stays behind in place of one of the sheet's, so a lower route may exist.", "lab_check": "The barriers are unchecked, as we found no measured one for a metal's passage through a known opening. Against related measurements, mostly on supported sheets or bulk crystals, r²SCAN+rVV10 missed two of our marks. Taking a top under the free atom's energy plus 0.3 eV as passable, it gave 4 of 5 reported outcomes (3 of them inferred with DFT's help), but not the only one that was blocked, Au at bilayer silica. For K on graphene it gave a binding 46% (0.46 eV) stronger, and a height just over 7% lower, than those on graphite, against marks of 25% and 7%. It met our marks on 6 bond lengths in graphene's holes (1.2% off on average; 4 are EXAFS fits of N-doped carbon powders) and on adatoms' sites and magnetism (5 of 6 right, but not Co's site).", "known_errors": "The search can miss a lower path or minimum. A second one, with other random starts and twice the effort, moved 5 of 58 random cases' barriers by over 0.1 eV: one down by 0.4 eV (53%), and four up by 8 to 14%. Another learned potential led DFT to a barrier over 0.1 eV lower in 2 of 27 (by 4 to 5%), and to such a deeper minimum in 1 of 28 (by 7% of its binding). Cells about twice as large moved 10 barriers by 0.05 eV on average (1.5% of their mean, but 45% of the smallest), and their binding energies by up to 7%, though the cases that depend most on the k-mesh weren't among them. In 4 cases VASP, on the same structures, differed by up to 0.02 eV in the barrier (at most 8%) and up to 0.13 eV in the binding energy (29% of that one).", "definitions": "A minimum counts if the guest has pulled none of the sheet's atoms from its place and lies within 3.5 Å of the defect's axis, or else only where no other was found. A landing is the lowest such one that an atom dropped from that side relaxed into, which can lie within the sheet, or at which the proposed paths stopped at over 2.0 Å from the middle on that side, if the way from there has the same top. A barrier is the path's top over that landing, so it leaves out the energy to get away again afterwards. The binding energy is the free atom's and the empty sheet's, less that of the deepest minimum that counts, which needn't lie on the path. A height is over the sheet's middle plane, as that lies about the atom. The solid metal is hcp Co. An atom is out of its place if it has lost over half of its bonds or, except at a landing, if the guest has taken its site. Such exchanges weren't searched for, and can lie much deeper.", "empty_sheet": {"cell": "Sn16S31", "unstrained_lattice_constant_A": 3.655, "faces_are_alike": false, "widest_straight_channel_radius_to_the_nuclei_A": 1.97, "cell_moment_muB": {"r²SCAN+rVV10": 0.0, "HSE06+rVV10": 0.0, "rev-vdW-DF2": 0.0, "RPBE": 0.0}, "highest_filled_and_lowest_empty_level_from_the_upper_vacuum_eV": {"r²SCAN+rVV10": [-6.21, -5.1], "HSE06+rVV10": [-6.47, -4.92]}, "about": "This is the lowest form that was found from starts near the plain cut. One whose atoms have hopped to other sites could be lower.", "largest_move_as_the_opening_relaxed_A": 0.54}, "free_atom_moment_muB": {"r²SCAN+rVV10": 3.0, "HSE06+rVV10": 3.0, "rev-vdW-DF2": 3.0, "RPBE": 3.0}, "outcome": "On the way from below the atom meets a trap, out of which it has to climb about 2.3 eV in r²SCAN+rVV10, more than the barrier from that side.", "energies": {"barrier_from_above_eV": {"r²SCAN+rVV10": 1.2, "HSE06+rVV10": 1.12, "rev-vdW-DF2": 1.34, "RPBE": 1.44}, "barrier_from_below_eV": {"r²SCAN+rVV10": 2.05, "HSE06+rVV10": 1.86, "rev-vdW-DF2": 2.16, "RPBE": 2.16}, "binding_energy_eV": {"r²SCAN+rVV10": 4.88, "HSE06+rVV10": 3.77, "rev-vdW-DF2": 5.23, "RPBE": 4.36}, "top_over_the_free_atom_eV": {"r²SCAN+rVV10": -2.59, "HSE06+rVV10": -1.86, "rev-vdW-DF2": -2.73, "RPBE": -1.91}, "top_over_the_deepest_minimum_eV": {"r²SCAN+rVV10": 2.29, "HSE06+rVV10": 1.9, "rev-vdW-DF2": 2.5, "RPBE": 2.44}, "deepest_minimum_over_the_solid_metal_eV": {"r²SCAN+rVV10": 0.02}, "top_over_the_solid_metal_eV": {"r²SCAN+rVV10": 2.3}, "deepest_minimum_over_an_adatom_on_the_perfect_sheet_eV": {"r²SCAN+rVV10": -0.9, "HSE06+rVV10": -0.84, "rev-vdW-DF2": -0.75, "RPBE": -0.72}, "top_over_an_adatom_on_the_perfect_sheet_eV": {"r²SCAN+rVV10": 1.38, "HSE06+rVV10": 1.06, "rev-vdW-DF2": 1.76, "RPBE": 1.73}}, "rates": {"about": "log₁₀ of the passages a second of an atom at the upper landing, by Arrhenius's law with an assumed, and not calculated, attempt frequency of 10¹³ per second. It leaves out getting away on the far side, and the atom's leaving by easier ways.", "at_100_C": {"r²SCAN+rVV10": -3.2, "HSE06+rVV10": -2.1, "rev-vdW-DF2": -5.1, "RPBE": -6.4, "spread_in_decades": 4.3}, "at_400_C": {"r²SCAN+rVV10": 4.0, "HSE06+rVV10": 4.6, "rev-vdW-DF2": 3.0, "RPBE": 2.2, "spread_in_decades": 2.4}}, "landing_from_above": {"nearest_neighbours_A": {"S": [2.14, 2.15], "Sn": [2.4]}, "guest_hirshfeld_moment_muB": 1.33, "guest_bader_charge_e": 0.44, "sheet_bonds_opened": ["S–Sn from 2.54 to 3.27 Å", "S–Sn from 2.57 to 3.26 Å"], "largest_move_of_a_sheet_atom_A": 0.48, "cell_moment_muB": {"r²SCAN+rVV10": 1.0, "HSE06+rVV10": 1.0, "rev-vdW-DF2": 1.0, "RPBE": 1.0}, "highest_filled_and_lowest_empty_level_from_the_upper_vacuum_eV": {"r²SCAN+rVV10": [-6.03, -5.18], "HSE06+rVV10": [-6.36, -5.01]}}, "landing_from_below": {"nearest_neighbours_A": {"S": [2.15, 2.2, 2.2], "Sn": [2.58]}, "guest_hirshfeld_moment_muB": 1.71, "guest_bader_charge_e": 0.6, "sheet_bonds_opened": ["S–Sn from 2.64 to 3.56 Å"], "largest_move_of_a_sheet_atom_A": 0.47, "cell_moment_muB": {"r²SCAN+rVV10": 1.0, "HSE06+rVV10": 1.0, "rev-vdW-DF2": 1.0, "RPBE": 1.0}, "highest_filled_and_lowest_empty_level_from_the_upper_vacuum_eV": {"r²SCAN+rVV10": [-5.6, -5.15], "HSE06+rVV10": [-5.66, -4.98]}}, "deepest_minimum": {"height_A": -0.81, "nearest_neighbours_A": {"S": [2.27, 2.27, 2.4], "Sn": [2.41, 2.46, 2.46]}, "guest_hirshfeld_moment_muB": 0.88, "guest_bader_charge_e": 0.28, "sheet_bonds_opened": ["S–Sn from 2.44 to 3.04 Å"], "largest_move_of_a_sheet_atom_A": 0.7, "cell_moment_muB": {"r²SCAN+rVV10": 1.0, "HSE06+rVV10": 1.0, "rev-vdW-DF2": 1.0, "RPBE": 1.0}, "highest_filled_and_lowest_empty_level_from_the_upper_vacuum_eV": {"r²SCAN+rVV10": [-6.1, -5.22], "HSE06+rVV10": [-6.39, -4.84]}}, "top_of_the_path": {"height_A": 0.53, "nearest_neighbours_A": {"Sn": [2.42, 2.43, 2.5]}, "guest_hirshfeld_moment_muB": 1.43, "guest_bader_charge_e": 0.19, "largest_move_of_a_sheet_atom_A": 0.6, "cell_moment_muB": {"r²SCAN+rVV10": 1.0, "HSE06+rVV10": 1.0, "rev-vdW-DF2": 1.0, "RPBE": 1.0}, "highest_filled_and_lowest_empty_level_from_the_upper_vacuum_eV": {"r²SCAN+rVV10": [-5.87, -5.16], "HSE06+rVV10": [-6.34, -5.04]}, "energy_of_bending_the_sheet_alone_eV": 0.94}, "path": {"about": "From above to below, in r²SCAN+rVV10, without the finer mesh. Energies count from the landing from above, and the images' include the smearing's entropy.", "steps": [{"minimum_eV": 0.0, "nearest_neighbours_A": {"S": [2.14, 2.15], "Sn": [2.4]}}, {"hop": "climbed", "top_eV": 0.7, "images_height_A": [1.99, 1.99, 1.81, 1.68, 1.39, 0.98, 0.94], "images_eV": [0.0, 0.05, 0.45, 0.7, 0.46, -0.07, -0.14], "images_cell_moment_muB": [1.0, 1.0, 1.0, 1.0, 1.0, 1.0, 1.0]}, {"minimum_eV": -0.14, "height_A": 0.94, "nearest_neighbours_A": {"S": [2.25, 2.25], "Sn": [2.44, 2.44, 2.45]}}, {"hop": "climbed", "top_eV": 0.7, "images_height_A": [0.94, 0.97, 1.39, 1.67, 1.8, 2.0, 1.99], "images_eV": [-0.14, -0.08, 0.47, 0.7, 0.45, 0.05, 0.0], "images_cell_moment_muB": [1.0, 1.0, 1.0, 1.0, 1.0, 1.0, 1.0]}, {"minimum_eV": 0.0, "nearest_neighbours_A": {"S": [2.14, 2.15], "Sn": [2.4]}}, {"hop": "climbed", "top_eV": 0.66, "images_height_A": [1.99, 1.94, 1.73, 1.57, 1.52, 1.52, 1.53, 1.61], "images_eV": [0.0, 0.1, 0.29, 0.32, 0.59, 0.66, 0.48, 0.24], "images_cell_moment_muB": [1.0, 1.0, 1.0, 1.0, 1.0, 1.0, 1.0, 1.0]}, {"minimum_eV": 0.24, "height_A": 1.61, "nearest_neighbours_A": {"S": [2.27, 2.35], "Sn": [2.48]}}, {"hop": "climbed", "top_eV": 0.3, "images_height_A": [1.61, 1.61, 1.56, 1.35, 1.22], "images_eV": [0.24, 0.24, 0.26, 0.3, 0.29], "images_cell_moment_muB": [1.0, 1.0, 1.0, 1.0, 1.0]}, {"minimum_eV": 0.29, "height_A": 1.22, "nearest_neighbours_A": {"S": [2.33, 2.39], "Sn": [2.48, 2.73]}}, {"hop": "climbed", "top_eV": 1.18, "images_height_A": [1.22, 1.24, 0.53, -0.22, -0.76, -0.81], "images_eV": [0.29, 0.52, 1.18, -0.01, -0.94, -1.08], "images_cell_moment_muB": [1.0, 1.0, 1.0, 1.0, 1.0, 1.0]}, {"minimum_eV": -1.08, "height_A": -0.81, "nearest_neighbours_A": {"S": [2.27, 2.27, 2.4], "Sn": [2.41, 2.46, 2.46]}}, {"hop": "climbed", "top_eV": 0.09, "images_height_A": [-0.81, -1.03, -2.1, -2.06, -1.7, -0.85, -1.18, -2.06, -1.99], "images_eV": [-1.08, -0.4, -0.53, -0.81, 0.09, -0.94, -0.27, -0.49, -0.88], "images_cell_moment_muB": [1.0, 1.0, 1.0, 1.0, 3.0, 1.0, 3.0, 3.0, 1.0], "its_dips_relaxed": [{"minimum_eV": -0.88, "nearest_neighbours_A": {"S": [2.15, 2.2, 2.2], "Sn": [2.58]}}, {"minimum_eV": -1.08, "height_A": -0.81, "nearest_neighbours_A": {"S": [2.27, 2.27, 2.39], "Sn": [2.41, 2.46, 2.46]}}]}, {"minimum_eV": -0.88, "nearest_neighbours_A": {"S": [2.15, 2.2, 2.2], "Sn": [2.58]}}], "crosses_this_far_from_the_axis_A": 0.2, "higher_paths_tops_eV": [1.32]}, "structures": {"about": "Cartesian positions in Å, from r²SCAN+rVV10, of the guest and of 24 of the sheet's atoms about its way.", "cell": [[14.62, 0.0, 0.0], [-7.31, 12.662, 0.0], [0.0, 0.0, 17.0]], "empty": ["Sn -1.66 0.96 0.51", "S -1.89 -1.12 -1.50", "S -1.78 3.39 1.67", "S -3.45 1.99 -1.14", "Sn 1.84 -5.31 -0.04", "Sn -0.08 -2.30 -0.35", "S 1.70 -3.05 1.30", "S 0.00 -4.39 -1.63", "Sn 1.95 1.22 -0.35", "S 3.49 0.05 1.30", "S 1.73 -1.00 -1.58", "Sn -0.02 4.22 0.03", "S 1.86 3.09 1.40", "S 0.03 2.20 -1.50", "Sn 3.62 -2.09 -0.10", "S 3.64 -4.22 -1.51", "S 3.81 2.20 -1.63", "Sn -5.43 1.03 0.14", "S -3.83 -0.15 1.67", "S -5.50 -1.03 -1.41", "Sn -1.86 -5.31 -0.01", "Sn -3.67 -2.10 0.03", "S -1.75 -3.16 1.40", "S -3.67 -4.22 -1.45"], "landing_from_above": ["Co -0.02 -2.33 1.64", "Sn -1.69 0.93 0.43", "S -2.09 -1.11 -1.70", "S -1.76 3.29 1.64", "S -3.49 2.01 -1.18", "Sn 1.85 -5.29 0.04", "Sn -0.09 -2.03 -0.74", "S 1.94 -3.18 1.54", "S 0.01 -4.35 -1.56", "Sn 1.99 1.22 -0.43", "S 3.45 0.07 1.27", "S 1.89 -0.99 -1.76", "Sn -0.01 4.20 0.01", "S 1.86 3.07 1.36", "S 0.03 2.15 -1.54", "Sn 3.65 -2.11 -0.06", "S 3.65 -4.24 -1.46", "S 3.85 2.23 -1.66", "Sn -5.45 1.05 0.13", "S -3.83 -0.12 1.65", "S -5.53 -1.03 -1.41", "Sn -1.85 -5.26 0.05", "Sn -3.70 -2.10 0.04", "S -1.98 -3.23 1.62", "S -3.68 -4.23 -1.41"], "landing_from_below": ["Co -1.78 1.09 -1.66", "Sn -1.40 0.82 0.87", "S -1.89 -1.10 -1.58", "S -1.82 3.24 1.57", "S -3.72 2.13 -1.50", "Sn 1.83 -5.31 -0.04", "Sn -0.03 -2.25 -0.30", "S 1.73 -3.11 1.36", "S -0.01 -4.34 -1.61", "Sn 1.86 1.12 -0.04", "S 3.65 -0.02 1.46", "S 1.80 -1.06 -1.54", "Sn 0.00 4.25 0.05", "S 1.83 3.26 1.51", "S 0.03 2.24 -1.55", "Sn 3.63 -2.09 -0.03", "S 3.64 -4.21 -1.48", "S 3.67 2.13 -1.47", "Sn -5.45 1.06 0.00", "S -3.71 -0.07 1.56", "S -5.48 -1.06 -1.46", "Sn -1.85 -5.30 -0.05", "Sn -3.68 -2.10 0.00", "S -1.78 -3.13 1.38", "S -3.67 -4.22 -1.48"], "deepest_minimum": ["Co 0.11 0.06 -0.79", "Sn -1.93 1.10 0.13", "S -1.82 -1.05 -1.69", "S -1.81 3.20 1.51", "S -3.65 2.10 -1.40", "Sn 1.84 -5.29 0.02", "Sn -0.01 -2.22 0.12", "S 1.87 -3.17 1.51", "S -0.01 -4.21 -1.41", "Sn 1.95 1.13 0.34", "S 3.74 -0.06 1.57", "S 1.80 -1.18 -1.64", "Sn 0.00 4.18 -0.08", "S 1.82 3.27 1.57", "S -0.12 2.15 -1.64", "Sn 3.62 -2.09 -0.08", "S 3.63 -4.24 -1.49", "S 3.59 2.07 -1.33", "Sn -5.50 1.05 0.01", "S -3.68 -0.05 1.50", "S -5.48 -1.02 -1.51", "Sn -1.84 -5.29 0.01", "Sn -3.59 -2.07 -0.13", "S -1.88 -3.16 1.49", "S -3.62 -4.24 -1.51"], "top_of_the_path": ["Co -0.12 -0.51 0.42", "Sn -1.79 1.26 0.33", "S -1.72 -1.00 -1.52", "S -1.84 3.36 1.69", "S -3.56 2.08 -1.27", "Sn 1.89 -5.38 -0.08", "Sn 0.06 -2.60 -0.78", "S 1.68 -3.15 1.19", "S 0.00 -4.70 -1.85", "Sn 1.71 1.19 0.20", "S 3.65 -0.08 1.49", "S 1.84 -1.10 -1.64", "Sn 0.00 4.33 0.08", "S 1.81 3.29 1.63", "S -0.07 2.37 -1.40", "Sn 3.62 -2.09 -0.10", "S 3.66 -4.25 -1.53", "S 3.53 2.07 -1.32", "Sn -5.48 1.04 0.10", "S -3.70 -0.06 1.55", "S -5.45 -1.01 -1.46", "Sn -1.88 -5.36 -0.06", "Sn -3.57 -2.06 -0.06", "S -1.65 -3.12 1.22", "S -3.63 -4.21 -1.51"]}, "run_times": ["relaxation with r²SCAN+rVV10 in our DFT code (3 atoms): 7 s on 8 vCPUs (AMD EPYC).", "starting structures, relaxed by the learned potential PET-MAD-S 1.6 (47 atoms): 28 s on 4 vCPUs (AMD EPYC).", "r²SCAN+rVV10 relaxations in our DFT code, with searches for lower electronic states, 32 runs (47 to 48 atoms): 24 to 612 s each on 16 vCPUs (AMD EPYC, Intel Xeon).", "a search for resting places and paths, by the learned potential PET-MAD-S 1.6 (48 atoms): 917 s on 8 vCPUs (AMD EPYC).", "r²SCAN+rVV10 climbing elastic band in our DFT code, with a search for lower electronic states at its top, 7 runs (48 atoms): 700 to 1,338 s each on 16 vCPUs (AMD EPYC).", "single points in our DFT code, with searches for lower electronic states, by r²SCAN+rVV10, rev-vdW-DF2, RPBE, 6 runs (1 to 48 atoms): 174 to 611 s each on 16 vCPUs (AMD EPYC).", "HSE06+rVV10 single point in our DFT code, started from r²SCAN+rVV10's, with searches for lower electronic states, 5 runs (1 to 48 atoms): 26 to 45 s each on one H200.", "single points in our DFT code, with searches for lower electronic states, by r²SCAN+rVV10 (47 atoms): 257 s on 16 vCPUs (AMD EPYC).", "HSE06+rVV10 single point in our DFT code, started from r²SCAN+rVV10's, with searches for lower electronic states (47 atoms): 388 s on 16 vCPUs (AMD EPYC).", "r²SCAN+rVV10 relaxation of the solid metal in our DFT code (2 atoms): 12 s on 8 vCPUs (AMD EPYC)."]}